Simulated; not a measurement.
{"formula": "CoNiZnAl", "space_group": "P4mm", "property": "electric field gradients and quadrupole couplings", "method": {"name": "r²SCAN", "program": "our DFT code", "known_error": "In our tests on 74 crystals, none a known magnet or with a U, 83 quadrupole couplings lay typically 10% from the measured ones, but small ones can be far off, and in four salts with nearly degenerate d orbitals Fe's Mössbauer splittings were mostly 1.6 to 3 times too large."}, "notes": ["The gradients are for atoms at rest. Vzz is the tensor's principal value of largest size. A coupling is the size of eQVzz/h, for the isotope's tabulated quadrupole moment Q (Stone, IAEA, INDC(NDS)-0833, 2021).", "The gradient at Ni is less sure than the known error says. In our repeats of gradients over 0.3 × 10²¹ V/m² that passed our other checks, our DFT code's and VASP's sizes differed by over a quarter at 17 of 48 sites of Ni and 12 of 44 of Ir, against 4% of all others.", "The gradients are those of the magnetic state, whose order, uneven filling of the orbitals or slight distortion can give a site a gradient or an asymmetry that the structure's symmetry forbids. Where it makes a site's atoms differ, the largest is given. An NQR line leaves out the hyperfine field of that order, which would split it.", "The remaining notes are on the crystal's structure and ground state.", "r²SCAN puts the magnetic metals Cr, Fe and Co too low in energy beside many of their compounds, so one that has been made can seem unstable, most of all where that element is among its competing phases.", "r²SCAN can give a metal moments that are too large, or that the real one lacks, and can choose the wrong order."], "caution": "Some of these results are doubtful; see the notes after them.", "values": {"sites": {"Co": {"Vzz_1e21_V_per_m2": 1.5, "asymmetry": 0.0, "isotope": "59Co", "quadrupole_coupling_size_MHz": 15.3, "highest_NQR_line_MHz": 3.27}, "Ni": {"Vzz_1e21_V_per_m2": -0.11, "asymmetry": 0.0, "isotope": "61Ni", "quadrupole_coupling_size_MHz": 0.437, "highest_NQR_line_MHz": 0.219}, "Zn": {"Vzz_1e21_V_per_m2": -0.13, "asymmetry": 0.0, "isotope": "67Zn", "quadrupole_coupling_size_MHz": 0.378, "highest_NQR_line_MHz": 0.113}, "Al": {"Vzz_1e21_V_per_m2": 0.03}}}, "structure": {"cell": {"a": 2.846, "c": 5.735}, "sites": [["Co", "1a", 0, 0, 0], ["Ni", "1a", 0, 0, 0.4915], ["Zn", "1b", 0.5, 0.5, 0.7471], ["Al", "1b", 0.5, 0.5, 0.2422]], "relaxed_in": "r²SCAN", "starting_structure": "a calculated one from the Alexandria database"}, "ground_state": {"method": "r²SCAN", "program": "our DFT code", "energy_above_hull_meV_per_atom": 35, "magnetic_order": "antiferromagnetic"}, "notes_on_the_results": {"notes": ["By Löwdin's projections, Al's p orbital along the axis of Vzz holds 1.00 electrons, and the two across it 0.84 each on average. These counts move charge from anions to cations, so they compare only between sites with like neighbours, and to about 0.03 electron. In our tests an imbalance of under 0.2 electron followed the gradient poorly.", "At Co, Ni and Zn, a coarser mesh of k-points may change the gradient by up to a quarter, or by 0.04 × 10²¹ V/m² where it is small.", "At Al the asymmetry comes out as 0.00, with Vzz along c, and 27Al's coupling and highest NQR line as 0.12 and 0.036 MHz. Only Vzz is given as a value, and it shows only that the gradient is near zero, since in a metal so small a one may be mostly the k-mesh's noise."]}, "run_times": {"this_property": ["Our DFT code, r²SCAN single point with electric field gradients, 2 runs (8 atoms, spin-polarised): 41 s (1,936 k-points) and 66 s (4,000 k-points) on 16 vCPUs (AMD EPYC).", "Our DFT code, r²SCAN single point (8 atoms, 864 k-points, spin-polarised): 77 s on 4 vCPUs (AMD EPYC).", "Together these used 34 vCPU-minutes."]}}